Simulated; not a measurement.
{"property": "core-level binding energies and their shifts (XPS)", "surface": "bare NiSi(010), in the setting Pnma, whose b is the shortest axis", "species": "MeOH (methanol), adsorbed whole. Its O is bonded to 1 Si of the surface.", "structure_from": "r²SCAN+rVV10 in our DFT code relaxed it, after a search with a learned potential. It's the lowest structure found in which the adsorbate stays whole, and its reactions, which may lead lower, weren't searched for. In that functional it lies at -1.11 eV from the clean slab and the free adsorbate.", "series": ["Core levels after adsorption of water and the alcohols, ROH, on bare NiSi(010), in the setting Pnma, whose b is the shortest axis, changing the group R", "Core levels after adsorption of MeOH on bare silicides and aluminides, changing the compound"], "slab": "The slab was cut from the bulk crystal, with 5 atomic layers. The lowest 2 are held at the bulk's places. Here its cell has 40 Ni, 40 Si, C, O and 4 H in all, on 1.13 nm², which makes 0.89 of the added species per nm². This five-layer slab takes a (1×2) distortion of up to 0.5 Å, which is calculated and not a measured one, and an adsorbate can change it. The clean face is metastable, as a rearranged form of a slab of 80 atoms lies about 0.1 eV lower in r²SCAN+rVV10.", "definition": "A binding energy is the energy that takes one electron out of that atom's core shell, with the other electrons relaxed and the nuclei held, as in the main line of an X-ray photoelectron spectrum (XPS). It counts from the Fermi level. For a shift from a gas, the clean face's work function is added. A shift is this line less the other, so that a positive one is a higher binding energy. Its initial-state part is the change in the depth of the shell's Kohn–Sham level without a hole, and its final-state part is the rest, which is negative where the hole is better screened. Satellites, multiplets and vibrations are left out.", "method": "Plane-wave PAW DFT in VASP 6.6.1, in r²SCAN, RPBE and PBEsol, all on that one structure, with a cutoff of 450 eV, real-space projectors, Gaussian smearing of 0.15 eV, a shifted 3×3 mesh, and the Coulomb kernel cut off across the vacuum. The PAW files are Ni, Si_GW, C, O and H. Each energy is the difference of two self-consistent total energies, with and without the hole (ΔSCF). The hole is spherical and has no spin, and the rest of the core is frozen. The runs have no spin. The electron goes to the Fermi level. Our own classical correction, for a charge and its mirror image with the calculated dipole, takes out the repulsion of the hole's periodic images. Charges are Bader's, from critic2, and count the hole's own. They're only a rough guide to a shift, since a hole makes its atom's basin swell, and the border between two atoms of one element moves easily. So a species' gain of Bader electrons overstates what the hole draws from the slab, most of all where its atom is bonded to the surface. A bond here is a distance within about 0.4 Å of the sum of two covalent radii.", "scale": "The calculation gives only differences, so each functional is made to match one measured line of each element, which no shift depends on: O 1s at 539.9 eV in H2O gas (as given by Ozaki et al., 2016); C 1s at 290.84 eV in CH4 gas (as given by Wang and Chong, 2025); Si 2p3/2 at 107.1 eV in SiH4 gas (our estimate from the 107.3 eV that Ozaki et al., 2016 give for Si 2p, which we take for the doublet's centre); Ni 2p3/2 at 852.8 eV from the Fermi level in NiAl (as given by Hsu et al., 1988).", "known_errors": "Our lab check was on faces of metals, clean and with atoms or small molecules. r²SCAN missed 19 measured shifts of the substrate's own top atoms by 0.07 eV on average, or 20% of their mean size (RPBE by 0.06 eV and PBEsol by 0.06 eV), and by 0.1 at most, and had the right sign in 15 of the 15 of 0.2 eV or more. It missed 34 binding energies by 0.20 eV on average, or 0.05% (RPBE by 0.26 eV and PBEsol by 0.27 eV), and by 0.7 at most. In a change of those from one species or surface to another it missed by 0.29 eV, or 23% of the changes' mean size. That met our own marks. It had no case like this one, with such a species on this sort of substrate, so these values' errors may be larger. The scale of Ni is set in a metallic crystal, and carries over to other materials less well. On such scales r²SCAN's binding energies of gases were off from measurements by -0.1 to +0.1 eV for Sn, -1.2 to -0.3 eV for Ti, -1.1 to -0.3 eV for Cr, +0.3 to +0.4 eV for Fe and +0.2 to +0.9 eV for Co (at most 0.3%), and no other element was tested. A distance between such a line and another element's has that error too, and shifts between like compounds should be surer. On the molecules by which we chose the PAW files, r²SCAN's shifts differed on average from those of all-electron PySCF, whose whole core relaxes, by 0.03 eV for O (2%; 8 molecules; 0.05 eV in the final-state part alone), 0.05 eV for C (1%; 10 molecules; 0.03 eV in the final-state part alone), 0.18 eV for Si (7%; 6 molecules; 0.11 eV in the final-state part alone) and 0.08 eV for Ni (8%; 3 molecules; 0.23 eV in the final-state part alone). In tests on Al, Cu or Ru, a line moved by 0.02 eV on average and 0.07 at most with the holes twice as far apart, at the same coverage (6 holes, in PBEsol); by 0.01 eV on average and 0.02 at most with a finer k-mesh (6 holes, in PBEsol); by 0.04 eV on average and 0.14 at most with a cutoff of 600 eV and exact projectors (6 holes, in r²SCAN). At the top of a tall species the holes' distance moved one by 0.11 eV. No thicker slab of a metal was tested. No shift of a surface species from a free molecule was checked against measurements, and such a one also has the error of the face's vacuum level. The lines are for this coverage, and include the field of the species in the other cells. In three PBEsol tests outside metals, a quarter of the coverage moved a line by 0.14 to 0.37 eV, or 14 to 27% of the species' change to the vacuum level. A line also depends on its structure: bonds 0.02 Å shorter moved one molecule's Hf 4f by 0.22 eV.", "substrate": {"about": "Its own lines are of a hole in a supercell of 96 atoms of the bulk crystal, at the slab's calculated lattice. The scales' crystals have lattices of their own, so even a pure metal's line can differ a little from the one that sets its scale.", "binding_energy_eV": {"Ni 2p3/2": {"r²SCAN": 853.74, "RPBE": 853.68, "PBEsol": 853.66}, "Si 2p3/2": {"r²SCAN": 99.57, "RPBE": 99.68, "PBEsol": 99.77}}, "clean_face's_work_function_eV": {"r²SCAN": 4.72, "RPBE": 4.54, "PBEsol": 4.73}, "work_function_with_the_species_in_r²SCAN_eV": 4.04}, "lines": [{"line": "O 1s", "atom": "O1", "which_is": "O in MeOH, bonded to H and C, and to Si of the surface", "atoms_like_it_with_itself": 1, "bond_lengths_ang": {"H": [1.01], "C": [1.46], "surface Si": [1.86]}, "height_over_the_clean_face's_outermost_heavy_atom_ang": 1.6, "binding_energy_eV": {"r²SCAN": 534.08, "RPBE": 534.02, "PBEsol": 534.08}, "shifts": [{"from": "free MeOH's O bonded to H and C", "eV": {"r²SCAN": -0.3, "RPBE": -0.53, "PBEsol": -0.37}, "initial-state_part_in_r²SCAN_eV": 3.44, "final-state_part_in_r²SCAN_eV": -3.74}], "in_r²SCAN": {"bader_charge_without_and_with_the_hole_e": [-1.34, -0.86], "species'_gain_of_bader_electrons_with_the_hole": 0.49, "correction_for_the_hole's_images_already_included_eV": -0.02}}, {"line": "C 1s", "atom": "C2", "which_is": "C in MeOH, bonded to 3 H and O", "atoms_like_it_with_itself": 1, "bond_lengths_ang": {"H": [1.09, 1.09, 1.09], "O": [1.46]}, "height_over_the_clean_face's_outermost_heavy_atom_ang": 2.7, "binding_energy_eV": {"r²SCAN": 287.05, "RPBE": 286.94, "PBEsol": 286.87}, "shifts": [{"from": "free MeOH's C bonded to 3 H and O", "eV": {"r²SCAN": -0.73, "RPBE": -0.95, "PBEsol": -0.88}, "initial-state_part_in_r²SCAN_eV": 1.92, "final-state_part_in_r²SCAN_eV": -2.65}], "in_r²SCAN": {"bader_charge_without_and_with_the_hole_e": [0.32, -0.67], "species'_gain_of_bader_electrons_with_the_hole": 0.47, "correction_for_the_hole's_images_already_included_eV": -0.05}}, {"line": "Si 2p3/2", "atom": "Si3", "which_is": "surface Si bonded to 4 Ni and Si, and to O of the species", "atoms_like_it_with_itself": 1, "bond_lengths_ang": {"Ni": [2.23, 2.33, 2.36, 2.42], "Si": [2.45], "species O": [1.86]}, "height_over_the_clean_face's_outermost_heavy_atom_ang": 0.0, "binding_energy_eV": {"r²SCAN": 100.03, "RPBE": 100.08, "PBEsol": 100.18}, "shifts": [{"from": "the substrate's own line", "eV": {"r²SCAN": 0.46, "RPBE": 0.41, "PBEsol": 0.41}, "initial-state_part_in_r²SCAN_eV": 0.36, "final-state_part_in_r²SCAN_eV": 0.1}], "in_r²SCAN": {"bader_charge_without_and_with_the_hole_e": [0.75, 0.04], "correction_for_the_hole's_images_already_included_eV": 0.0}}], "agreement_of_the_functionals": {"shifts_whose_sign_they_agree_on": 3, "shifts_whose_sign_they_disagree_on": 0, "their_mean_span": "0.17 eV, or 34% of the shifts' mean size"}, "clean_face's_top_atoms'_binding_energies_in_r²SCAN_eV": ["Si bonded to 4 Ni and Si, 0.0 Å deep: 98.99", "Si bonded to 5 Ni, 0.0 Å deep: 99.49", "Si bonded to 6 Ni and Si, 1.7 Å deep: 99.35"], "structure": {"about": "In Å, with z along the outward normal. The atoms with lines are numbered, and the rest of the species and the slab's nearest atoms follow.", "cell_ang": [[10.179, 0.0, 0.0], [0.0, 11.095, 0.0], [0.0, 0.0, 21.0]], "atoms": ["O1 0.00 0.00 0.00", "C2 0.64 -0.76 1.07", "Si3 -0.49 -0.80 -1.61", "H 1.67 -0.99 0.79", "H 0.59 -0.15 1.97", "H 0.06 -1.68 1.18", "H 0.54 0.82 -0.21", "Ni -2.19 -2.24 -1.64", "Si 2.09 1.92 -1.51", "Ni -2.07 0.27 -2.96", "Ni 0.39 -2.98 -1.74", "Ni 0.48 0.86 -3.07", "Si 1.41 -1.35 -3.05", "Ni 0.37 3.33 -1.61", "Ni 2.90 -2.23 -1.62", "Si -1.19 -3.25 -3.32", "Si -0.45 -0.28 -4.83", "Si -3.69 -1.36 -3.07"]}, "run_times": ["the ground state of a slab in VASP, in PBEsol and then RPBE and then r²SCAN (86 atoms): 1,812 s on 16 vCPUs (AMD EPYC).", "a core hole of a slab in VASP, in PBEsol and then RPBE and then r²SCAN, 3 runs (86 atoms): 1,171 to 2,008 s each on 16 vCPUs (AMD EPYC, Intel Xeon)."]}